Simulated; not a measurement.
{"formula": "V2GaC", "space_group": "P6_3/mmc", "property": "core-level shift in X-ray photoemission", "of": {"line": "C 1s", "reference": "graphite, in space group 194"}, "method": {"name": "r²SCAN without spin–orbit coupling, with a core electron lifted to the Fermi level on one atom in a supercell of 72 atoms, and the valence electrons relaxed (ΔSCF). Our own script subtracts the reference crystal's result", "program": "VASP 6.6.1", "known_error": "In our tests on 43 lines of metals it missed the measured shifts by 0.3 eV on average, and Pd's and Pt's in intermetallics were about 0.6 too high."}, "notes": ["A positive shift is a higher binding energy than the reference's. The initial-state part is from the level's depth in the ground state, and the screening part is positive where the hole is screened less well than in the reference. Satellites, vibrations and surfaces are left out.", "The level's depth is from the crystal's own cell, and the screening part from two runs of the supercell with the same settings, with the hole and without. There the hole's atom is a species of its own, and the others may have softer PAW files.", "The reference was calculated at its measured structure."], "structure": {"cell": {"a": 2.916, "c": 12.786}, "sites": [["V", "4f", "1/3", "2/3", 0.586], ["Ga", "2c", "1/3", "2/3", 0.25], ["C", "2a", 0, 0, 0]], "relaxed_in": "r²SCAN", "starting_structure": "a calculated one from the Materials Project"}, "values": {"binding_energy_from_the_fermi_level_eV": 282.55, "binding_energy_shift_eV": -1.85, "initial_state_part_eV": -0.71, "screening_part_eV": -1.15, "counted_from": "the Fermi level", "reference_counted_from": "the Fermi level"}, "ground_state": {"method": "r²SCAN", "program": "our DFT code", "energy_above_hull_meV_per_atom": 0, "magnetic_order": "none"}, "run_times": {"this_property": ["VASP, r²SCAN ground state with its core levels, 2 runs: 23 s (4 atoms, 7,290 k-points) and 2.6 min (8 atoms, 1,156 k-points) on 16 vCPUs (AMD EPYC).", "VASP, r²SCAN ΔSCF core-level binding energy from a ground state and a core-hole run, 2 runs (48 k-points): 6.3 min (96 atoms) and 24 min (72 atoms) on 16 vCPUs (AMD EPYC).", "Together these used 8.9 vCPU-hours.", "Its runs, timed or not, include those on its reference."]}}